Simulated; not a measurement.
{"film": "amorphous In–Ga–Zn oxide (In:Ga:Zn = 1:1:4)", "defect": "one H in an oxygen vacancy", "method": "Plane-wave PAW DFT in VASP 6.6.1, with the potentials In_d, Ga_d_GW, Zn, O and H, at 450 eV, in a periodic amorphous cell of about 72 metal atoms, made self-consistent at the one k-point (¼, ¼, ¼). Each run begins with a rough one in PBEsol, which in a charged cell gives a BRMIX warning, as it starts from neutral atoms. Every run is a single point at a structure that r²SCAN relaxed in our DFT code, in a cell that a learned potential had quenched. A defect's structure is a minimum from a search about one site. It needn't be the lowest there, nor its charge the stable one. The cell has one defect for about 100 O, and a uniform background cancels any charge. Its O are matched to the perfect film's by the least movement, which also names any vacant site, and a distance from the defect is from the nearest of that site and its H. r²SCAN and LAK are meta-GGAs, and HSE06 is a screened hybrid. A shift is a core electron's binding energy, as XPS sees it, less its element's mean in the perfect cell. An initial-state shift has no hole, and is that of the depth of r²SCAN's 1s level, for the metals too. A shift with the hole comes from the cost in total energy of taking an electron from one atom's O 1s, In 3d, Ga 2p or Zn 2p shell and out of the cell, while the valence electrons relax, without spin, and the atoms and the other core electrons are held. That cost less the 1s level's depth is set against its mean over eight O, or two atoms of that metal, drawn at random from the perfect cell, and the difference is added to the initial-state shift. A defect's cell is aligned with the perfect one on the levels of the half of the atoms that lie furthest from the defect. The atoms described are any hydroxyl's O, the nearest metal to any H on metal and, where electrons are trapped, the nearby metal or pair of metals whose spheres gain most s electrons in r²SCAN. Beside an H, those must also match the metals that hold the electrons in our DFT code. If that leaves no O or no metal, the most changed one is added, which is that within 4 Å whose 1s level the defect moves most, up or down. In, Ga and Zn count as bonded to O within 2.65, 2.35 and 2.5 Å, and to H within 2.45, 2.2 and 2.25, and H to O within 1.3.", "film's_making": "The film is modelled by 6 cubic, periodic and stoichiometric cells of 156 atoms, with no surface and no hydrogen of their own. A learned potential cooled each from a melt, at 10 K/ps from 1,900 to 700 K, at no pressure. 2 more of this film's cells were dropped for beginning to crystallise. r²SCAN relaxed the cells to zero pressure, though a cube keeps a shear stress of about 1 GPa, and aged them: it put a vacancy (neutral, and +2) or a proton at each O, or a hydride beside each metal atom, relaxed, undid that and relaxed again, and kept any form that was over 0.04 eV lower with no O–O or metal–metal bond. A wider search can still find lower ones. A sputtered or ALD film isn't made so, and its structure may differ.", "known_errors": "An initial-state shift can have the wrong sign beside a defect: in our first 450 or so defects, r²SCAN's hole added 0.4 to 1.0 eV at a hydroxyl, and took 0.3 to 1.0 eV from a metal with trapped electrons, 0.2 ± 0.1 from a hydride's metal and 0.1 ± 0.2 from an O beside a vacancy. Beside a charged defect that was alone, with no free carriers, the shifts would be roughly 0.2 eV higher for each positive charge and lower for each negative one, which can be 100% of them, and that isn't added. The few drawn atoms leave the zero of the shifts with a hole unsure by about 0.04 eV, or 8% of a shift of 0.5 eV. In five defects' cells, a cutoff of 600 eV or four k-points moved r²SCAN's shifts by at most 0.01 eV, or 2% of their mean size. Between gases, such shifts were within about 5% of those of PySCF with all electrons, though each metal had only two or three gases. No larger cell was tried, and no second code has repeated a film.", "lab_check": "Against hydroxyls' measured O 1s shifts in eight crystalline hydroxides and oxyhydroxides, r²SCAN's were 14% (0.16 eV) off on average, mostly too small, which passes our bar of 25%. LAK's and HSE06's were 12% off. In amorphous InGaZnO₄, ZnGa₂O₄ and ZnAl₂O₄, seven separations of O 1s from a metal's line, less the same in that metal's own oxide, were 92% (0.23 eV) off in r²SCAN, which misses that bar, though the sources themselves scatter by 0.1 to 0.3 eV. The shifts of metal–metal bonds in GaSe and InSe had the right sign and were 33% too small, but are too few for a test. No shift at a vacancy or a hydride was checked.", "series": "XPS shifts: single H atoms in oxygen vacancies in amorphous In–Ga–Zn oxide (In:Ga:Zn = 1:1:4)", "cell": {"name": "cell 1, site 131", "atoms_with_no_defect": "In12 Ga12 Zn48 O84", "side_Å": 12.49, "film's_density_g/cm³": 5.7}, "charge": "−1", "hydrogen_is": "H on metal", "metals_about_the_vacant_site_in_the_perfect_film": "Zn4", "atoms_within_4_Å_of_the_defect_or_described_below,_by_their_numbers_in_this_cell,_xyz_in_Å": "the vacant site: 1.93 0.57 -3.70; H 155: 0.00 0.00 0.00; Zn 70: 1.14 1.64 -2.94; Zn 24: -1.19 0.93 0.45; Zn 49: 1.76 1.19 -5.23; Zn 33: -0.34 -1.27 -1.07; O 97: 1.21 -0.02 -1.88; In 10: 2.44 -1.37 -2.98; Zn 55: 2.43 0.51 -0.39; O 87: -0.85 0.40 2.35; O 88: -1.04 -2.40 0.52; O 106: 3.86 0.23 -1.88; Zn 64: 3.90 2.04 -2.56; Zn 57: -0.89 -1.54 2.25; O 143: 2.00 1.87 0.99; Zn 63: 0.96 1.23 2.49; O 89: -0.77 2.84 0.53; O 135: 0.30 0.40 6.21; O 126: 2.30 2.95 -1.81; O 116: 0.65 -2.25 -3.97; O 108: -3.04 0.75 -0.14; O 113: 1.09 -2.66 -1.32; O 138: 4.55 2.53 -4.27; O 90: -1.96 -1.64 -2.14; O 124: 3.19 -2.34 -4.81; O 145: 2.32 2.68 6.12; O 72: 3.21 -0.81 0.93; O 149: -0.73 2.59 -2.81; O 118: 0.91 -2.47 2.27; O 100: 4.17 0.10 6.13; Zn 26: 1.14 3.33 -0.10; Zn 41: -3.46 -0.87 -1.08; Zn 59: -1.18 -1.49 -3.96; In 0: 0.96 -3.58 0.51; Ga 14: 2.48 -1.50 2.50; Ga 13: -1.27 1.11 -5.77; Zn 27: -1.25 3.53 -1.20; Ga 12: 3.72 3.58 -5.57; Ga 15: 4.58 -1.58 -5.72", "about_this_form": ["A wider search in r²SCAN has since found a lower form at this site and charge.", "In r²SCAN this form's highest filled level lies over the conduction edge or within 0.3 eV of it, so in a larger cell the band may take its electrons.", "Its H is bonded as at charge +1, and metals nearby trap the two further electrons. Except in Ga-rich films with no In, such forms nearly always lie over their site's form at +1 in HSE06, even with the Fermi level at the conduction edge."], "atoms": [{"line": "O 1s of atom 97", "is": "the most changed O within 4 Å", "neighbours_(and_how_many_O_each_metal_has)": "Zn at 1.97 Å (3 O), Zn at 1.99 Å (4 O), In at 2.12 Å (6 O), Zn at 2.15 Å (4 O); H at 2.24 Å", "from_the_defect_Å": 2.04, "in_the_perfect_film": "Zn at 1.97 Å (4 O), Zn at 1.99 Å (4 O), Zn at 1.99 Å (4 O), Zn at 2.08 Å (4 O)", "moved_from_there_Å": 1.32, "initial-state_shift_in_r²SCAN_eV": -0.45, "of_which_the_change_from_the_perfect_film_eV": -0.74, "shift_with_the_hole_eV": {"r²SCAN": -0.83, "LAK": -0.9, "HSE06": -0.88}}, {"line": "Zn 2p of atom 24", "is": "the nearest metal to an H on metal", "neighbours": "O at 1.95, 1.96 and 2.00 Å; H at 1.58 Å; nearest metal Zn at 2.81 Å", "from_the_defect_Å": 1.58, "in_the_perfect_film": "O at 1.95, 1.97, 1.98 and 1.99 Å; nearest metal Zn at 2.85 Å", "moved_from_there_Å": 0.23, "initial-state_shift_in_r²SCAN_eV": 0.31, "of_which_the_change_from_the_perfect_film_eV": 0.46, "shift_with_the_hole_eV": {"r²SCAN": -0.12, "LAK": -0.2, "HSE06": -0.14}}, {"line": "Zn 2p of atom 49", "is": "a metal with a share of the trapped electrons", "neighbours": "O at 1.96 and 1.97 Å; nearest metal Zn at 2.42 Å", "from_the_defect_Å": 1.66, "in_the_perfect_film": "O at 1.94, 1.94, 1.96 and 2.13 Å; nearest metal Zn at 3.12 Å", "moved_from_there_Å": 0.63, "s_electrons_gained_in_r²SCAN": 0.16, "initial-state_shift_in_r²SCAN_eV": 0.56, "of_which_the_change_from_the_perfect_film_eV": 0.57, "shift_with_the_hole_eV": {"r²SCAN": -0.18, "LAK": -0.24, "HSE06": -0.24}}, {"line": "Zn 2p of atom 70", "is": "a metal with a share of the trapped electrons", "neighbours": "O at 1.97, 2.09 and 2.11 Å; nearest metal Zn at 2.42 Å", "from_the_defect_Å": 1.53, "in_the_perfect_film": "O at 1.95, 1.97, 1.99 and 2.06 Å; nearest metal Zn at 2.71 Å", "moved_from_there_Å": 0.62, "s_electrons_gained_in_r²SCAN": 0.08, "initial-state_shift_in_r²SCAN_eV": 0.44, "of_which_the_change_from_the_perfect_film_eV": 0.24, "shift_with_the_hole_eV": {"r²SCAN": -0.28, "LAK": -0.34, "HSE06": -0.37}}], "other_atoms_within_4_Å": {"columns": "the atom (and its neighbours), its distance from the defect in Å, its initial-state shift in r²SCAN, and the change in that from the perfect film, in eV", "rows": ["Zn 33 (4 O and 1 H, was 4 O) 1.70 -0.09 -0.01", "In 10 (6 O) 2.13 0.16 -0.11", "Zn 55 (4 O) 2.51 0.17 0.07", "O 87 (Zn4) 2.53 -0.24 -0.21", "O 88 (InZn3) 2.67 -0.51 -0.35", "O 106 (InZn3) 2.67 -0.11 -0.08", "Zn 64 (4 O) 2.71 -0.03 0.07", "Zn 57 (4 O) 2.86 -0.09 -0.02", "O 143 (InZn3) 2.91 -0.03 0.09", "Zn 63 (4 O) 2.94 -0.09 0.12", "O 89 (Zn4) 2.99 0.06 0.06", "O 135 (GaZn2) 3.06 -0.12 0.01", "O 126 (InZn3) 3.06 -0.07 0.16", "O 116 (In3Zn) 3.11 -0.19 -0.07", "O 108 (Zn4) 3.14 0.09 -0.01", "O 113 (In3Zn) 3.16 -0.37 -0.43", "O 138 (GaZn3) 3.33 -0.30 -0.17", "O 90 (InZn3) 3.34 -0.27 -0.06", "O 124 (In2Ga) 3.36 -0.32 0.01", "O 145 (Ga2Zn) 3.43 0.06 -0.04", "O 72 (GaZn3) 3.43 0.40 0.06", "O 149 (GaZn3) 3.46 0.56 -0.16", "O 118 (InGaZn2) 3.47 0.05 -0.06", "O 100 (GaZn2, was GaZn3) 3.51 0.14 -0.67", "Zn 26 (5 O) 3.52 -0.33 0.13", "Zn 41 (4 O) 3.73 -0.08 0.12", "Zn 59 (4 O) 3.74 0.03 0.01", "In 0 (5 O) 3.75 -0.06 -0.20", "Ga 14 (4 O) 3.83 -0.06 0.06", "Ga 13 (4 O) 3.85 0.12 0.05", "Zn 27 (4 O) 3.93 0.03 0.08", "Ga 12 (4 O) 3.97 -0.18 -0.02", "Ga 15 (4 O) 3.97 -0.02 -0.20"]}, "initial-state_shifts_in_r²SCAN_of_the_cell's_83_O": {"mean_change_from_the_perfect_film_of_the_19_within_4_Å_eV": -0.14, "greatest_eV": {"here": 0.65, "at_the_same_sites_in_the_perfect_film": 0.8}, "number_over_+0.8_eV": {"here": 0, "at_the_same_sites_in_the_perfect_film": 1}}, "rough_addition_to_the_shifts_beside_the_defect_if_it_were_alone,_with_no_background_or_free_carriers,_as_a_point_charge_in_the_film's_calculated_static_permittivity_eV": -0.22, "mean_seconds_for_one_hole_on_16_vCPUs,_with_the_last_two_starting_from_r²SCAN's_orbitals": {"the start in PBEsol": 186, "r²SCAN": 279, "LAK": 318, "HSE06": 2161}, "run_times": ["r²SCAN ground state, with core levels and field gradients, in VASP, 2 runs (156 atoms): 616 to 739 s each on 16 vCPUs (AMD EPYC, Intel Xeon).", "single points with a core hole in r²SCAN, then LAK, then HSE06, in VASP, 4 runs (156 atoms): 1,889 to 3,778 s each on 16 vCPUs (AMD EPYC, Intel Xeon).", "LAK ground state, with core levels and field gradients, in VASP (156 atoms): 681 s on 16 vCPUs (Intel Xeon).", "HSE06 ground state, with core levels and field gradients, in VASP (156 atoms): 3,443 s on 16 vCPUs (Intel Xeon)."]}